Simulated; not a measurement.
{"formula": "Sb2Te", "space_group": "P-3m1", "property": "dilute substitutional solute", "of": {"solute": "Ti"}, "method": {"name": "r²SCAN+rVV10 supercell, relaxed in a fixed cell and corrected for its strain", "program": "dft", "known_error": "In pure non-magnetic metals, plain r²SCAN missed 22 measured heats of solution by 0.13 eV on average and up to 0.5, 32 changes of volume by 0.6 Å³ and up to 3.8, with transition metals' the worst, and 18 bindings with a vacancy by 0.07 eV and up to 0.2, and all three heats at saturation were 0.3 to 0.7 eV too high; no compound was checked."}, "notes": ["Those differ slightly, which adds to the error of any difference between the runs, and can by itself fail a check.", "One atom of Ti took the place of one of Sb or Te in a supercell of 63 atoms that repeats every 11.4 Å, and the atoms were relaxed in the fixed cell. Each of five unlike sites was calculated.", "An element's sites are numbered in the order in which the structure lists them.", "The values leave out spin–orbit coupling."], "caution": "Some of these results are doubtful; see the notes after them.", "values": {"replaces": "Sb", "site": ["Sb", "2d", "1/3", "2/3", 0.11], "heat_of_solution_from_its_element_eV": -1.45, "chemical_potential_of_the_replaced_atom_for_that_heat_from_its_element_eV": 0.0, "heat_of_solution_at_saturation_eV": 0.61, "change_of_volume_Å3_per_solute_atom": -9.5, "solute_moment_μB": 1.0}, "structure": {"cell": {"a": 4.31, "c": 17.787}, "sites": [["Sb", "2c", 0, 0, 0.3489], ["Sb", "2d", "1/3", "2/3", 0.11], ["Sb", "2d", "1/3", "2/3", 0.4343], ["Te", "1a", 0, 0, 0], ["Te", "2d", "1/3", "2/3", 0.7948]], "relaxed_in": "r²SCAN+rVV10", "starting_structure": "a calculated one from the Materials Project"}, "ground_state": {"method": "r²SCAN+rVV10", "program": "dft", "energy_above_hull_meV_per_atom": 6, "magnetic_order": "none"}, "notes_on_the_results": {"notes": ["Its heat of solution on Sb2 is −1.45 eV, counted from ω-Ti (space group P6/mmm, lower in r²SCAN+rVV10 than its usual form), so dissolving it gives off heat. That is for the growth of the host that favours the solute most, with a chemical potential, counted from the element at 0 K, of 0.00 eV for Sb, in equilibrium with elemental Sb. The heat would be 0.32 eV on Te1, 0.33 eV on Sb1, 0.75 eV on Te2 and 0.89 eV on Sb3, in the growth that favours each. At saturation the heat on Sb2 is 0.61 eV, with chemical potentials, counted from the elements at 0 K, of −2.06 eV for Ti and 0.00 eV for Sb, in equilibrium with elemental Sb, solid Sb₈Te₉ and solid TiTe₂ from the Materials Project. The higher the heat at saturation, the less dissolves.", "With the Ti on Sb2, relaxing moves the nearest atoms: 6 Te by 0.22 Å inwards on average. The Ti ends 0.20 Å off the site, and as nearest neighbours has 6 Te at 2.87 Å. By the cell's stress and the host's bulk modulus, each atom of Ti would shrink the crystal by 9.5 Å³, or 30% of a mean atom's volume. The solute is set against the supercell relaxed without it, which lies 0.02 eV above the undistorted crystal. The Ti has a moment of 0.96 μB. A real solute's may fluctuate or be screened, which this calculation can't show, and its size and heat depend on it. The cell has a net moment of 1.01 μB, along the solute's.", "On Te1 the Ti would change the volume by −5.6 Å³, ends 2.74 Å off the site, has next to no moment, and has 3 Te at 2.66 to 2.76 Å and 5 Sb at 2.83 to 3.09 Å. On Sb1 it would change the volume by −13.0 Å³, ends 0.63 Å off the site, has a moment of 0.98 μB, and has 3 Sb at 2.89 to 2.94 Å and 3 Te at 2.93 to 2.97 Å. On Te2 it would change the volume by −18.8 Å³, ends 1.31 Å off the site, has next to no moment, and has 6 Sb at 2.78 to 2.96 Å. On Sb3 it would change the volume by −17.1 Å³, ends 0.93 Å off the site, has next to no moment, and has 6 Sb at 2.88 Å.", "No site between the atoms was calculated. Each cell was relaxed again after the Ti had been pushed 0.3 Å off its place, so that no symmetry could hold it. That lowered the cell's energy by 1.92 eV for the lone Ti on Te1 and 0.19 eV for the lone Ti on Sb1, and the results above are for those forms. A lower form may still have been missed. Zero-point motion and the entropy of vibrations are left out.", "Only the neutral solute was calculated. The host's bands only touch or overlap slightly, so the real crystal may have a gap, and a charged solute may then cost less.", "The remaining notes are on the crystal's structure and ground state.", "The ground state's bands, in r²SCAN+rVV10, touch or overlap only slightly, and that functional can close a real gap."]}, "run_times": {"this_property": ["Choice of a supercell: 4 s on 16 vCPUs (Intel Xeon).", "r²SCAN+rVV10 single point, 3 runs (9 atoms, 168 k-points): 12 to 13 s each on 4 vCPUs (AMD EPYC), summing to 38 s.", "r²SCAN+rVV10 single point, 18 runs (63 atoms): from 46 s (24 k-points) to 8.5 min (24 k-points, spin-polarised) on 16 vCPUs (AMD EPYC), summing to 33 min.", "r²SCAN+rVV10 relaxation in a fixed cell, 21 runs (63 atoms, 9 k-points): from 36 s (6 steps) to 28 min (spin-polarised, 32 steps) on 16 vCPUs (AMD EPYC), summing to 1.7 h.", "r²SCAN+rVV10 single point, 2 runs (63 atoms, spin-polarised): 12 min (9 k-points) and 33 min (24 k-points) on 16 vCPUs (AMD EPYC).", "r²SCAN+rVV10 single point (63 atoms, 24 k-points, spin-polarised): 65 min on 32 vCPUs (Intel Xeon).", "r²SCAN+rVV10 relaxation in a fixed cell (63 atoms, 9 k-points, spin-polarised, 5 steps): 22 min on 16 vCPUs (AMD EPYC).", "r²SCAN+rVV10 single point, with its SCF unconverged (63 atoms, 24 k-points, spin-polarised): 32 min on 16 vCPUs (AMD EPYC).", "Together these used 96 vCPU-hours.", "Its runs, timed or not, include those on the perfect crystal, but not any shared ones behind its elements' energies and its competing phases."]}}